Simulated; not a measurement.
{"series": "HI* → H* + I* on NiAl(110)", "what_changes": "the layer that covers the face", "about": "These values are gathered from the members' own records, and the series may have further members that aren't given here. A pair of members is compared in the methods that have both. The methods disagree on it if two put it in opposite orders, each by more than any stated margin, and it's otherwise too close to tell if one is within that margin. Signs are counted likewise. A percentage is null where the mean size is within the margin. Agreement between methods doesn't show that they're right.", "quantities": [{"quantity": "the top above the free molecule, in eV", "methods_and_checks": ["Plane-wave PAW DFT. rev-vdW-DF2 made the structures and vibrations, from starts that learned potentials proposed, and r²SCAN+rVV10, optB88-vdW and RPBE are single points on those structures. optB88-vdW is close kin to rev-vdW-DF2, so their agreement shows little. RPBE has no dispersion, so it binds large fragments too weakly, to the slab and to each other. A star marks what is adsorbed. Energies are electronic, with no zero-point energy unless they say so. PET-MAD ran with D3 dispersion. A covered cell keeps its whole layer, and no barrier to getting through that is counted. Against 15 barriers of small molecules on Ru, Rh, Ir and NiAl, derived from measurements (three are those of functionals that match molecular beams, one of them RPBE), the mean absolute error was 0.41 eV (46% of the mean size) in rev-vdW-DF2, 0.50 (55%) in r²SCAN+rVV10, 0.35 (39%) in optB88-vdW and 0.16 (18%) in RPBE. On average rev-vdW-DF2 put the 7 from the gas 0.56 eV (77%) too low, the 5 splittings on the surface 0.29 eV (31%) too low and the 3 recombinations 0.28 eV (22%) too high. In rev-vdW-DF2, 29 differences between them of over 0.2 eV (0.87 on average) were 58% off, and 86% had the right sign. So rev-vdW-DF2 missed our pass mark (0.2 eV and 25%, with differences under 50% off and 85% right in sign). RPBE met it. Trends between faces are barely tested. No measured case had a halogen, a precursor or a large ligand, or was on Mo or a silicide. That check is of clean faces. Among spectators only two values were checked, water's binding among O on Ru and CO's barrier to burning among O on Rh (with 0.44 of a layer, against the measured 0.5), and the mean absolute error was 0.18 eV (20% of the mean size) in rev-vdW-DF2, 0.33 (37%) in r²SCAN+rVV10, 0.18 (21%) in optB88-vdW and 0.27 (30%) in RPBE. These are too few for a pass."], "members": [{"member": "I*, 4 in the cell, or 4.3 a nm²", "note": "Its own record lists doubts.", "rev-vdW-DF2": -0.29, "r²SCAN+rVV10": -0.29, "optB88-vdW": -0.34, "RPBE": 0.42}, {"member": "I*, 7 in the cell, or 7.5 a nm²", "note": "Its own record lists doubts. ", "rev-vdW-DF2": 0.28, "r²SCAN+rVV10": 0.33, "optB88-vdW": 0.24, "RPBE": 1.08}, {"member": "O*, 10 in the cell, or 10.7 a nm²", "note": "The saddle's mode hardly changes the reacting I–H distance, so it's mainly another motion, such as a turn, a slide or an approach to the slab. Its own record lists doubts.", "rev-vdW-DF2": -0.17, "r²SCAN+rVV10": -0.34, "optB88-vdW": -0.16, "RPBE": 0.31}], "agreement": {"margin": 0.05, "all methods but RPBE": {"on_each_member's_sign": {"agree": 3, "disagree": 0}, "on_each_pair's_order": {"agree": 2, "disagree": 0, "too_close_to_tell": 1}}, "all methods": {"on_each_member's_sign": {"agree": 1, "disagree": 2}, "on_each_pair's_order": {"agree": 2, "disagree": 1}}, "r²SCAN+rVV10 against rev-vdW-DF2": {"on_each_member's_sign": {"agree": 3, "disagree": 0}, "on_each_pair's_order": {"agree": 2, "disagree": 0, "too_close_to_tell": 1}, "mean_difference": -0.04, "mean_absolute_difference_as_percent_of_the_mean_size": 29.7, "mean_absolute_difference_in_changes_between_members_as_percent_of_their_mean_size": 38.6}, "optB88-vdW against rev-vdW-DF2": {"on_each_member's_sign": {"agree": 3, "disagree": 0}, "on_each_pair's_order": {"agree": 3, "disagree": 0}, "mean_difference": -0.0267, "mean_absolute_difference_as_percent_of_the_mean_size": 13.5, "mean_absolute_difference_in_changes_between_members_as_percent_of_their_mean_size": 10.5}, "RPBE against rev-vdW-DF2": {"on_each_member's_sign": {"agree": 1, "disagree": 2}, "on_each_pair's_order": {"agree": 2, "disagree": 1}, "mean_difference": 0.663, "mean_absolute_difference_as_percent_of_the_mean_size": 268.9, "mean_absolute_difference_in_changes_between_members_as_percent_of_their_mean_size": 56.1}}}]}